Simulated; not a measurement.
{"formula": "ZnInGaO4", "space_group": "R3m", "property": "point defect", "of": {"defect": "Pt on Zn's site"}, "method": {"name": "r²SCAN supercell at one k-point, searched from several starting structures in PBEsol, relaxed in VASP, given its energies by single points in our DFT code, corrected for its size, and set against HSE06's band edges, with VASP's changes of energy in a larger supercell of 175 atoms", "program": "VASP 6.6.1 for the supercells' structures, with our DFT code for their energies, our DFT code for the band edges and the permittivity, and pydefect 0.10.1 for the correction", "known_error": "Twenty-nine levels of Ti to Cu, nearly all in tetrahedral semiconductors, were 0.2 eV from measured ones on average, but both in gaps of over 3.5 eV were 0.8 too high; formation energies were 0.5 eV off for Schottky and Frenkel pairs, nearly all in halides, and a like calculation of neutral oxygen vacancies was 0.8 eV off; those tests had no larger supercell and no 4d or 5d guest. All those tests but the oxygen vacancies' had VASP's energies for the supercells, and not our DFT code's. The cells weren't relaxed again in our DFT code, which would usually change the energies only slightly. A capture's relaxation and emission peak are more sensitive to that."}, "notes": ["Charges from +4 to 0 were calculated, in a supercell of 63 atoms whose images lie 9.9 Å apart. There, at one mean-value k-point, away from Γ, VASP relaxed 23 defect structures with PBEsol, and then, with r²SCAN, the best at each charge that the defect held. A relaxation stops, often at its first step in the second functional, once it is predicted to gain under 4 meV more in the first or 8 meV in the second, and that gain is counted. One that runs out of steps may have up to 50 meV left. The size correction (after Kumagai and Oba) uses a static permittivity of 9.4 to 13.0 by axis.", "Spin–orbit coupling is left out, though it is strong in the 5d shell of Pt, so any level or spin that involves that shell is less sure.", "The remaining notes are on the crystal's structure and ground state.", "The gap of an oxide of Zn, Cd, In or tetravalent Sn in r²SCAN is often half the real one."], "caution": "Some of these results are doubtful; see the notes after them.", "values": {"host_band_gap_eV": 3.01, "stable_charges": null, "transition_levels": [{"charges": "+3/+2", "above_valence_band_eV": null, "below_conduction_band_eV": null}, {"charges": "+2/+1", "above_valence_band_eV": 1.42, "below_conduction_band_eV": 1.59}, {"charges": "+1/0", "above_valence_band_eV": 2.24, "below_conduction_band_eV": 0.76}], "formation_energy_with_fermi_level_at_valence_band_top_eV": {"+3": null, "+2": -1.06, "+1": 0.35, "0": 2.59}, "formation_energy_with_fermi_level_in_mid_gap_eV": 1.85, "growth_for_these_energies": {"favours_the_defect": "most", "chemical_potentials_from_elements_at_0_K_eV": {"Pt": 0.0, "Zn": -2.02}, "in_equilibrium_with": ["the phases into which the crystal would decompose, in its place", "elemental Pt", "solid In₂O₃ from the Materials Project", "solid ZnO from the Materials Project", "solid Pt₂In₂O₇ from the Materials Project"]}, "unpaired_electrons": {"+3": 1, "+2": 2, "+1": 1, "0": 0}, "capture_of_a_carrier": {"charge_before": 2, "captures": "electron", "zero_phonon_line_eV": 1.59, "relaxation_energy_eV": 0.99, "mean_phonon_energy_meV": 52, "huang_rhys_factor": null, "classical_barrier_to_nonradiative_capture_eV": 0.09, "emission_peak_if_radiative_eV": null, "emission_width_at_300_K_eV": null}}, "structure": {"cell": {"a": 3.311, "c": 25.764}, "sites": [["Zn", "3a", 0, 0, 0], ["In", "3a", 0, 0, 0.2157], ["Ga", "3a", 0, 0, 0.4316], ["O", "3a", 0, 0, 0.0977], ["O", "3a", 0, 0, 0.3553], ["O", "3a", 0, 0, 0.5074], ["O", "3a", 0, 0, 0.9235]], "relaxed_in": "r²SCAN", "starting_structure": "a calculated one from the Materials Project"}, "ground_state": {"method": "r²SCAN", "program": "our DFT code", "energy_above_hull_meV_per_atom": 22, "magnetic_order": "none"}, "notes_on_the_results": {"notes": ["Aligned by the mean electrostatic potential, HSE06's valence-band top lies 0.96 eV below r²SCAN's, and its conduction-band bottom 0.29 eV above r²SCAN's, whose gap is 1.76 eV with the supercell's settings. Unless it is said below, a deep level stays put while those edges move, so its depth changes by that edge's shift.", "The formation energies and levels are from single points in our DFT code with r²SCAN, at the same k-point, on the structures that VASP relaxed: the perfect cell's and the defect's at charges of +4, +3, +2, +1 and 0. The elements' energies are our DFT code's too, as the chemical potentials are. The structures, the spins, the orbitals that decide which states count, the changes in the larger supercell and the relaxation that follows a capture are VASP's. So are r²SCAN's own gap and band edges above.", "With r²SCAN, VASP also relaxed the states that are stable or nearly so in a larger supercell, of 175 atoms whose images lie 12.8 Å apart, and corrected them likewise. That changed their energies by −0.16 eV at +3, −0.06 eV at +2, 0.00 eV at +1 and +0.03 eV at 0. The results include those changes, while the structures, the relaxation that follows a capture and the energy of any state that wasn't run there are the first cell's. Counting from the valence-band top, the first cell alone gave (+3/+2) at 0.45 eV; (+2/+1) at 1.35 eV; (+1/0) at 2.22 eV. Not all of that is settled. A still larger cell might move (+3/+2) by up to as much again, either way.", "Not every state passed its checks in the larger supercell: at a charge of +4, not every run there finished and came to rest. So that cell gives no settled energy at a charge of +4. Any figure for that charge is only rough, and takes its change from the nearest states that passed, as −0.16 eV at +4.", "At a charge of +2, with two unpaired electrons and 53% of the atoms' spin on one Pt, it has 5 O at 2.00 to 2.06 Å, where Zn had 4 O at 1.99 Å. At a charge of +1, with one unpaired electron and 84% of the atoms' spin on one Pt and one O, it has 5 O at 2.04 to 2.23 Å, where Zn had 4 O at 1.99 Å, and lies 0.3 Å off the site. At a charge of +3, with one unpaired electron and 46% of the atoms' spin on one Pt, it has 5 O at 1.93 to 2.06 Å, where Zn had 4 O at 1.99 Å. At a charge of 0, it has 4 O at 2.04 to 2.08 Å, where Zn had 4 O at 1.99 Å (of which 1 O is now 2.68 Å away), and lies 0.5 Å off the site.", "These energies put the crystal 22 meV per atom above its competing phases of other formulas, which is within the functional's error, so it is taken as level with them, which narrows the chemical potentials' range or fixes them.", "At a charge of +2 the defect can capture an electron from the conduction-band bottom, which frees 1.59 eV. The atoms then move, by 5.4 amu^½ Å in mass-weighted distance, and give 0.99 eV to phonons, so the emission peaks at 0.61 eV. Of that relaxation, 0.30 eV is the correction for the cell's size, mostly for the ions' polarisation beyond it. The motion and its forces are only those within the cell. By the forces that set off that motion, the phonons' mean energy is 52 meV, and so the Huang–Rhys factor is 19. That makes the band 0.53 eV wide at half its height in the cold, and 0.61 eV at 300 K. The two states' parabolas cross 0.09 eV up, which is the classical barrier to capture without light. Any error in HSE06's gap passes into these energies. Stiff modes rule the phonons' mean energy, and far softer ones the atoms' motion, so that Huang–Rhys factor can't be trusted. This isn't the light of a transition within Pt's own d or f shells, which wasn't calculated. By these energies so much of what the capture frees goes to phonons that it would hardly give light, so its peak and width are only for information. In our tests in GaN, this method's emission peaks were 0.15 to 0.9 eV too low.", "Where Pt has a partly filled d or f shell, its levels are less sure, since r²SCAN misplaces such a shell. No run was made at a negative charge, since the search stops where PBEsol shows no level of the defect's own for more electrons, so such a state isn't ruled out.", "This method gives each carrier all of its band edge's move from r²SCAN to HSE06, or none of it, though a carrier may really take a part. Carriers that several atoms near the defect share, or that spread widely only in the larger supercell, are given none, which may leave the calculated state too low at a charge of +4, +3 and +2. So the energy at a charge of +4 or +3 turns on that, and isn't settled. That leaves the list of stable charges and the level (+3/+2) unsettled.", "These numbers aren't settled, and are only for information. The charges that came out stable are +3, +2, +1 and 0. With the Fermi level at the valence-band top, the formation energy came out at −1.47 eV at a charge of +4 and −1.61 eV at +3. Counted from the valence-band top, the runs put the level (+3/+2) at 0.55 eV.", "O₂ is taken as no richer than at 1000 K and 1 bar, and all else is at 0 K. With the Fermi level less than 0.53 eV above the valence-band top its energy is below zero, so it would form until it had pushed the Fermi level back.", "The size correction reaches 2.3 eV in the first supercell, so the energy at a charge of +3 is less sure. Each charge's spin was chosen at a k-point that splits degenerate levels, and in PBEsol unless another came close there, so a higher one may be the true one. Only the nearest neighbours are listed, so longer bonds may be left out. HSE06 often makes so wide a gap too narrow, by a few tenths of an eV or, in the widest, by over 2 eV, so levels may lie further from one edge or both than is given, and one just inside the true gap may be missed. The edges' error also passes into the formation energies of charged states, and of those with a shallow or localised carrier."]}, "run_times": {"this_property": ["Our DFT code, r²SCAN single point, 7 runs: from 4 s (7 atoms, 121 k-points) to 72 s (63 atoms, 1 k-point, spin-polarised, charged cell) on 4 vCPUs, summing to 5.0 min.", "Our DFT code, HSE06 single point with band energies (7 atoms, 121 k-points, bands at 3 k-points): 31 s on 16 vCPUs (AMD EPYC).", "Our DFT code, r²SCAN single point with band energies (7 atoms, 432 k-points, bands at 4 k-points): 5 s on 4 vCPUs (AMD EPYC).", "Our DFT code, r²SCAN DFPT Γ-point phonons, permittivity and Born charges with their ground state (7 atoms, 256 k-points, further k-points of its own for the field's response): 15 s on 16 vCPUs (AMD EPYC).", "pydefect, finite-size charge corrections, 26 runs: 2 s each on 4 vCPUs, summing to 52 s.", "Its runs, timed or not, include those on the perfect crystal, and any on an element, but not those behind its hull of competing phases."]}}